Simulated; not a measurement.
{"material": "amorphous Ga₀.₆Al₀.₄O₁.₅ on monolayer MoTe₂", "family": "amorphous insulators on monolayer channels", "design": {"channel": "MoTe2", "host": "Ga", "guest": "Al", "share": 0.4, "nitrogen": 0}, "what": "one periodic stack of amorphous Ga₀.₆Al₀.₄O₁.₅ and monolayer MoTe₂, with two interfaces", "formula": "Al27Ga41Mo12H8O106Te24", "method": "A stack is periodic, with one perfect trigonal prismatic sheet of 12 formula units between the two faces of a film of the insulator. The film was melted and quenched alone by the learned potential PET-MAD, with every mass set to 25 u, and four hydrogens on each face, which extra anions balance (two H₂O in an oxide). Restraints kept it within 21 Å, the anions apart, and each hydrogen on an anion near its face. That potential, with D3's dispersion, laid the sheet on the film and set the stack's height. Then r²SCAN+rVV10 relaxed its atoms for up to about eight steps at Γ, and r²SCAN at one other k-point lined up the sheet and the film's middle by the potentials at their atoms. The insulator's edges are medians over 6 cells of the glass alone, which PET-MAD quenched and r²SCAN relaxed. They are from PBE0 with 1/ε∞ of exact exchange, in one snapshot of PET-MAD's zero-point and 300 K vibrations. The sheet is cut from the 2H crystal, as r²SCAN+rVV10 relaxes that. Its edges are the free sheet's in HSE06, each moved as spin–orbit coupling moves r²SCAN's. The code is our DFT code, but for the crystal, the spin–orbit shifts and the glass's ε∞, which are VASP's.", "check_against_measurements": {"summary": "This method failed its check, against 20 barriers for holes by photoemission on MoS₂ and WS₂ of one or more layers. A change of insulator was 1.31 eV off (root mean square), where 0.5 was allowed and predicting no change gives 1.28. The values were 1.0 eV off, and the worst, one each of TiO₂ and ZnO, 2.5 eV. Three changes of channel on silica were 0.95 eV off, against 0.57. Six conduction edges by internal photoemission were from 0.4 eV too low to 1.4 eV too high. These figures are from before hydrogen was tethered to the anions in the melt. The channel's gap, which the barrier for electrons subtracts, is unchecked, as are the density, the permittivity and the bonds.", "properties": {}}, "caveats": ["The barriers rest on the dipoles of the film's faces, which the potential and the assumed amount of hydrogen set, and the standard errors leave that out. The potential feels no long-range field, and nothing keeps a film unpolarised. So a stack's barriers are for the film's middle, between faces whose own can differ by 2 eV. An insulator that is grown on a sheet may meet it quite differently, and its screening of the sheet's gap isn't included.", "A stack has a gap if r²SCAN gives it over 0.3 eV at its one k-point. The others are averaged in, and the mean is unsound if they are the majority.", "By our own rule, a cell is partly crystallised if its cations' strongest Bragg peak is over half a perfect crystal's. Glassy ones have 0.15 to 0.4 of it, and some lie between.", "The hybrid's gaps of these glasses can miss those of real films by about 2 eV either way. Silica's is 9.9 eV against a measured 8.9 (Afanas'ev and Stesmans, 2000).", "The quick quench leaves defects in some films, such as molecules of water, or silicon with under four anions."], "this_stack": {"electron_barrier_ev": -0.159, "hole_barrier_ev": 4.17, "r2scan_gap_at_one_k_point_ev": 1.056}, "mean_of_all_stacks": {"electron_barrier_ev": 0.265, "hole_barrier_ev": 3.745, "percent_with_a_gap": 100.0}, "partly_crystallised": false, "strongest_bragg_peak_of_the_cations": 0.18, "closest_pair_across_without_hydrogen": {"atoms": "Te–O", "angstrom": 3.04}, "hydrogens_on_no_anion": 0, "oxygens_with_two_or_more_hydrogens": 1, "quench_ps": 15.0, "structure_from_learned_potential": {"lattice_angstrom": [[12.271, 0.0, 0.0], [-6.135, 10.627, 0.0], [0.0, 0.0, 26.249]], "sites_fractional": [["Mo", 0.1497, 0.6584, 0.0768], ["Te", 0.8179, 0.3242, 0.0075], ["Te", 0.8137, 0.3243, 0.1454], ["Mo", 0.3141, 0.9903, 0.075], ["Te", 0.9845, 0.6579, 0.0067], ["Te", 0.9823, 0.6585, 0.1444], ["Mo", 0.1496, 0.1582, 0.0762], ["Te", 0.8161, 0.8252, 0.0076], ["Te", 0.8164, 0.8246, 0.1445], ["Mo", 0.316, 0.4918, 0.0767], ["Te", 0.9818, 0.159, 0.0092], ["Te", 0.9836, 0.1573, 0.1457], ["Mo", 0.4826, 0.8258, 0.077], ["Te", 0.1466, 0.4891, 0.0094], ["Te", 0.1501, 0.4918, 0.1458], ["Mo", 0.4823, 0.3251, 0.0745], ["Te", 0.1481, 0.9914, 0.0067], ["Te", 0.1478, 0.9896, 0.1434], ["Mo", 0.6502, 0.6591, 0.0757], ["Te", 0.3149, 0.3261, 0.0074], ["Te", 0.3166, 0.3239, 0.1439], ["Mo", 0.8158, 0.9911, 0.0768], ["Te", 0.4826, 0.6601, 0.0088], ["Te", 0.4839, 0.6583, 0.1453], ["Mo", 0.6499, 0.1584, 0.0757], ["Te", 0.3158, 0.8235, 0.0077], ["Te", 0.3162, 0.8265, 0.1452], ["Mo", 0.8184, 0.4913, 0.0751], ["Te", 0.4825, 0.1572, 0.0068], ["Te", 0.4806, 0.1572, 0.1425], ["Mo", 0.9818, 0.824, 0.0751], ["Te", 0.6518, 0.4927, 0.0068], ["Te", 0.6521, 0.4918, 0.1416], ["Mo", 0.9818, 0.3244, 0.078], ["Te", 0.6491, 0.9903, 0.0077], ["Te", 0.6494, 0.9929, 0.1452], ["O", 0.8737, 0.7706, 0.7705], ["O", 0.5243, 0.9838, 0.7943], ["Ga", 0.4296, 0.3377, 0.6409], ["Ga", 0.3833, 0.9027, 0.5038], ["O", 0.5851, 0.7399, 0.6522], ["Ga", 0.1613, 0.5746, 0.508], ["O", 0.6722, 0.5687, 0.3419], ["O", 0.7473, 0.3698, 0.3339], ["O", 0.0241, 0.5379, 0.8628], ["O", 0.5419, 0.9344, 0.5427], ["O", 0.3889, 0.0349, 0.6635], ["O", 0.3233, 0.2119, 0.8837], ["Ga", 0.3455, 0.5058, 0.5697], ["Al", 0.99, 0.8967, 0.6664], ["O", 0.3594, 0.4441, 0.6344], ["Ga", 0.6198, 0.6452, 0.6085], ["O", 0.749, 0.5158, 0.746], ["Ga", 0.309, 0.2053, 0.3769], ["O", 0.4781, 0.2873, 0.5105], ["Ga", 0.174, 0.1632, 0.7126], ["Ga", 0.188, 0.9236, 0.4258], ["O", 0.3223, 0.6297, 0.6708], ["O", 0.6978, 0.6563, 0.46], ["O", 0.8512, 0.962, 0.5231], ["O", 0.6141, 0.1928, 0.4407], ["Ga", 0.9437, 0.4242, 0.8128], ["Al", 0.2985, 0.4846, 0.6873], ["O", 0.6319, 0.839, 0.4679], ["O", 0.1297, 0.7481, 0.5929], ["Al", 0.5982, 0.989, 0.3295], ["O", 0.8757, 0.2599, 0.3821], ["Ga", 0.6345, 0.6596, 0.8713], ["O", 0.6152, 0.4315, 0.4165], ["O", 0.3564, 0.2572, 0.7079], ["Al", 0.9233, 0.0777, 0.4748], ["Ga", 0.442, 0.2315, 0.7632], ["Al", 0.6933, 0.4669, 0.8115], ["O", 0.1773, 0.4626, 0.468], ["O", 0.9379, 0.7613, 0.5158], ["Al", 0.9954, 0.6483, 0.6316], ["Ga", 0.6439, 0.2246, 0.3031], ["Al", 0.8477, 0.8908, 0.7615], ["Al", 0.4661, 0.6968, 0.3431], ["O", 0.0694, 0.2106, 0.4717], ["O", 0.7978, 0.1148, 0.4826], ["O", 0.7241, 0.8209, 0.8912], ["O", 0.7136, 0.579, 0.8534], ["O", 0.2709, 0.8439, 0.7333], ["Ga", 0.8942, 0.8596, 0.5556], ["Al", 0.3141, 0.7628, 0.4177], ["Al", 0.274, 0.9802, 0.7097], ["O", 0.2824, 0.1304, 0.2343], ["O", 0.1592, 0.3838, 0.3681], ["Ga", 0.4016, 0.6318, 0.7825], ["O", 0.5345, 0.2752, 0.6195], ["Ga", 0.7458, 0.1586, 0.4238], ["Ga", 0.0274, 0.4168, 0.3523], ["O", 0.9554, 0.7336, 0.6754], ["O", 0.5179, 0.3595, 0.8106], ["O", 0.6269, 0.1123, 0.6327], ["Al", 0.7315, 0.8976, 0.6546], ["O", 0.1936, 0.7872, 0.3945], ["O", 0.3129, 0.3206, 0.4235], ["O", 0.8382, 0.8598, 0.3443], ["Ga", 0.2369, 0.6778, 0.6232], ["O", 0.5292, 0.0821, 0.3457], ["O", 0.4276, 0.9298, 0.434], ["Ga", 0.7303, 0.8756, 0.3996], ["O", 0.1501, 0.2157, 0.7752], ["O", 0.8973, 0.9841, 0.4225], ["O", 0.2544, 0.3636, 0.5335], ["O", 0.4421, 0.262, 0.3366], ["O", 0.8702, 0.6057, 0.4039], ["O", 0.0379, 0.1993, 0.5676], ["Al", 0.9529, 0.1575, 0.6248], ["Ga", 0.0119, 0.4123, 0.6877], ["O", 0.2914, 0.416, 0.8455], ["Al", 0.988, 0.9906, 0.3664], ["O", 0.8645, 0.9164, 0.6945], ["O", 0.7696, 0.3756, 0.8139], ["O", 0.0329, 0.3256, 0.8174], ["O", 0.361, 0.4867, 0.7479], ["O", 0.0044, 0.619, 0.7604], ["O", 0.4305, 0.5611, 0.3089], ["Ga", 0.6925, 0.9622, 0.5182], ["O", 0.3028, 0.1955, 0.6067], ["Ga", 0.7996, 0.7255, 0.3068], ["O", 0.3964, 0.8278, 0.6304], ["O", 0.9465, 0.7106, 0.3049], ["Al", 0.5932, 0.9162, 0.7591], ["O", 0.2509, 0.7977, 0.8292], ["O", 0.5831, 0.2387, 0.7343], ["O", 0.3401, 0.0585, 0.7714], ["Al", 0.3661, 0.9295, 0.7921], ["Al", 0.7736, 0.2471, 0.6219], ["Al", 0.0898, 0.3276, 0.5177], ["Ga", 0.6154, 0.3378, 0.4718], ["O", 0.8421, 0.0989, 0.8672], ["O", 0.0773, 0.1521, 0.6578], ["O", 0.2252, 0.2929, 0.2783], ["O", 0.3017, 0.7295, 0.4852], ["O", 0.0734, 0.5715, 0.6581], ["O", 0.2104, 0.1112, 0.5205], ["O", 0.3965, 0.0198, 0.5536], ["O", 0.9529, 0.0993, 0.3276], ["O", 0.2897, 0.6326, 0.9116], ["O", 0.0948, 0.1554, 0.8867], ["O", 0.7096, 0.892, 0.7873], ["Al", 0.473, 0.0802, 0.4066], ["Al", 0.4726, 0.7781, 0.6762], ["Ga", 0.5611, 0.6742, 0.4853], ["O", 0.3412, 0.6512, 0.3883], ["O", 0.8038, 0.0298, 0.6152], ["O", 0.4951, 0.6677, 0.8397], ["O", 0.0293, 0.609, 0.5063], ["O", 0.4918, 0.511, 0.9062], ["Al", 0.8673, 0.1768, 0.3226], ["O", 0.9308, 0.9978, 0.8119], ["Ga", 0.1907, 0.3908, 0.7828], ["O", 0.004, 0.4025, 0.5346], ["Ga", 0.8298, 0.6274, 0.47], ["O", 0.719, 0.1189, 0.2933], ["O", 0.143, 0.3923, 0.7086], ["Ga", 0.7561, 0.3658, 0.7366], ["O", 0.8717, 0.5508, 0.5912], ["O", 0.2462, 0.5808, 0.5704], ["Al", 0.7365, 0.4775, 0.37], ["Ga", 0.4848, 0.9837, 0.6023], ["O", 0.0298, 0.9483, 0.6007], ["O", 0.5593, 0.2209, 0.2476], ["Ga", 0.374, 0.1571, 0.5508], ["Ga", 0.1382, 0.1274, 0.5856], ["Ga", 0.4156, 0.3733, 0.8602], ["O", 0.6283, 0.9337, 0.6934], ["O", 0.457, 0.5465, 0.4416], ["O", 0.1356, 0.9904, 0.7019], ["O", 0.6928, 0.0065, 0.3843], ["O", 0.5122, 0.6184, 0.5519], ["O", 0.5019, 0.8366, 0.3146], ["Al", 0.895, 0.6621, 0.7401], ["O", 0.0381, 0.5636, 0.3472], ["O", 0.1445, 0.1302, 0.3595], ["O", 0.2271, 0.5858, 0.7937], ["Ga", 0.0146, 0.1671, 0.8254], ["Ga", 0.4238, 0.2335, 0.269], ["Ga", 0.2863, 0.4749, 0.4155], ["Al", 0.5949, 0.5723, 0.4044], ["O", 0.6018, 0.7191, 0.3786], ["Ga", 0.0263, 0.6992, 0.3683], ["O", 0.922, 0.2773, 0.643], ["O", 0.7768, 0.4645, 0.4946], ["Al", 0.1073, 0.2459, 0.3248], ["O", 0.0472, 0.8812, 0.3889], ["Al", 0.7847, 0.9416, 0.8488], ["Ga", 0.3736, 0.56, 0.8884], ["Al", 0.8931, 0.4579, 0.5371], ["O", 0.7013, 0.6747, 0.251], ["Ga", 0.1901, 0.6388, 0.8632], ["O", 0.909, 0.3699, 0.7431], ["Al", 0.0841, 0.7637, 0.5288], ["Ga", 0.1691, 0.6992, 0.7683], ["O", 0.5025, 0.4081, 0.2444], ["Ga", 0.559, 0.5544, 0.2817], ["O", 0.4596, 0.7689, 0.7444], ["Ga", 0.7031, 0.4204, 0.6101], ["O", 0.7596, 0.3561, 0.6647], ["O", 0.7762, 0.784, 0.6047], ["O", 0.6047, 0.4961, 0.6259], ["O", 0.3302, 0.0823, 0.4151], ["O", 0.2042, 0.8825, 0.4927], ["Ga", 0.2419, 0.2484, 0.4825], ["O", 0.9991, 0.3111, 0.2971], ["Ga", 0.5415, 0.1745, 0.6701], ["O", 0.7605, 0.3206, 0.5674], ["H", 0.9405, 0.6439, 0.2833], ["H", 0.2305, 0.1672, 0.2428], ["H", 0.5763, 0.4112, 0.2294], ["H", 0.2742, 0.3834, 0.2759], ["H", 0.1866, 0.1755, 0.8875], ["H", 0.3647, 0.1808, 0.9056], ["H", 0.8018, 0.1407, 0.8824], ["H", 0.0733, 0.1808, 0.9183]]}, "structure_after_r2scan": {"lattice_angstrom": [[12.271, 0.0, 0.0], [-6.135, 10.627, 0.0], [0.0, 0.0, 26.249]], "sites_fractional": [["Mo", 0.1382, 0.6435, 0.0731], ["Te", 0.8049, 0.3079, 0.0034], ["Te", 0.8016, 0.3081, 0.1427], ["Mo", 0.3009, 0.9747, 0.0725], ["Te", 0.9724, 0.6431, 0.0036], ["Te", 0.9708, 0.6426, 0.1412], ["Mo", 0.137, 0.1421, 0.0733], ["Te", 0.8047, 0.8095, 0.0039], ["Te", 0.804, 0.8092, 0.1421], ["Mo", 0.3016, 0.4756, 0.0732], ["Te", 0.9691, 0.1427, 0.0063], ["Te", 0.9691, 0.1407, 0.1422], ["Mo", 0.4689, 0.8124, 0.0731], ["Te", 0.1329, 0.4731, 0.0055], ["Te", 0.1363, 0.476, 0.1424], ["Mo", 0.4688, 0.3092, 0.0719], ["Te", 0.1352, 0.9755, 0.004], ["Te", 0.1342, 0.9736, 0.1415], ["Mo", 0.6396, 0.6453, 0.0724], ["Te", 0.3017, 0.3103, 0.0047], ["Te", 0.3029, 0.3093, 0.1413], ["Mo", 0.8019, 0.9734, 0.0731], ["Te", 0.47, 0.6454, 0.0064], ["Te", 0.471, 0.6441, 0.1411], ["Mo", 0.6377, 0.1441, 0.0723], ["Te", 0.3023, 0.8102, 0.0041], ["Te", 0.3029, 0.8109, 0.1422], ["Mo", 0.8077, 0.4744, 0.072], ["Te", 0.4686, 0.142, 0.0039], ["Te", 0.4682, 0.1416, 0.14], ["Mo", 0.9684, 0.8082, 0.0724], ["Te", 0.6401, 0.4766, 0.0044], ["Te", 0.6413, 0.4768, 0.1379], ["Mo", 0.9677, 0.3085, 0.0743], ["Te", 0.6368, 0.9764, 0.0042], ["Te", 0.6366, 0.9776, 0.1417], ["O", 0.8781, 0.7784, 0.7678], ["O", 0.5242, 0.9865, 0.7936], ["Ga", 0.4307, 0.3392, 0.6415], ["Ga", 0.388, 0.9079, 0.5048], ["O", 0.5874, 0.7427, 0.6525], ["Ga", 0.1648, 0.5783, 0.5086], ["O", 0.6744, 0.5701, 0.3441], ["O", 0.7497, 0.3694, 0.3366], ["O", 0.0256, 0.545, 0.8587], ["O", 0.5471, 0.9411, 0.5438], ["O", 0.3896, 0.0381, 0.6638], ["O", 0.3284, 0.2116, 0.8794], ["Ga", 0.349, 0.5083, 0.5702], ["Al", 0.9925, 0.9014, 0.6666], ["O", 0.3628, 0.4472, 0.6353], ["Ga", 0.623, 0.6495, 0.6086], ["O", 0.7532, 0.5207, 0.7457], ["Ga", 0.3119, 0.2093, 0.3755], ["O", 0.4801, 0.2887, 0.5115], ["Ga", 0.1758, 0.167, 0.7136], ["Ga", 0.19, 0.928, 0.426], ["O", 0.3249, 0.6327, 0.6714], ["O", 0.6991, 0.6569, 0.4619], ["O", 0.859, 0.9698, 0.5238], ["O", 0.6163, 0.1952, 0.4415], ["Ga", 0.943, 0.4193, 0.814], ["Al", 0.3029, 0.4884, 0.6886], ["O", 0.6383, 0.8448, 0.4706], ["O", 0.1338, 0.752, 0.5931], ["Al", 0.6007, 0.9917, 0.3302], ["O", 0.8797, 0.2615, 0.3832], ["Ga", 0.6384, 0.6637, 0.8718], ["O", 0.6168, 0.4332, 0.4182], ["O", 0.3579, 0.2604, 0.7085], ["Al", 0.9276, 0.0837, 0.4749], ["Ga", 0.4443, 0.2354, 0.7642], ["Al", 0.6966, 0.4715, 0.8111], ["O", 0.1821, 0.4666, 0.4692], ["O", 0.9406, 0.7639, 0.5166], ["Al", 0.9992, 0.652, 0.6316], ["Ga", 0.6448, 0.2278, 0.3033], ["Al", 0.8501, 0.8976, 0.7606], ["Al", 0.4697, 0.699, 0.3468], ["O", 0.0739, 0.2156, 0.4724], ["O", 0.8014, 0.1193, 0.4834], ["O", 0.7291, 0.8252, 0.8902], ["O", 0.72, 0.5881, 0.8508], ["O", 0.273, 0.8473, 0.734], ["Ga", 0.8984, 0.8642, 0.5553], ["Al", 0.3157, 0.7675, 0.4191], ["Al", 0.2753, 0.983, 0.7103], ["O", 0.2829, 0.1173, 0.2374], ["O", 0.16, 0.3855, 0.3697], ["Ga", 0.4053, 0.6353, 0.7846], ["O", 0.5374, 0.2796, 0.6208], ["Ga", 0.7479, 0.1611, 0.4242], ["Ga", 0.0293, 0.4194, 0.3533], ["O", 0.9569, 0.7385, 0.6739], ["O", 0.5221, 0.3659, 0.8099], ["O", 0.6289, 0.117, 0.6341], ["Al", 0.7329, 0.9011, 0.6536], ["O", 0.195, 0.7907, 0.3955], ["O", 0.317, 0.3244, 0.4231], ["O", 0.8386, 0.8613, 0.3456], ["Ga", 0.2406, 0.6809, 0.6236], ["O", 0.5305, 0.0835, 0.3464], ["O", 0.4304, 0.934, 0.4349], ["Ga", 0.7341, 0.8801, 0.4007], ["O", 0.155, 0.2207, 0.7763], ["O", 0.9005, 0.9881, 0.4234], ["O", 0.2583, 0.3658, 0.5345], ["O", 0.4462, 0.2666, 0.3359], ["O", 0.8727, 0.6071, 0.4054], ["O", 0.0416, 0.205, 0.5687], ["Al", 0.9553, 0.161, 0.6254], ["Ga", 0.016, 0.4163, 0.6885], ["O", 0.2967, 0.4226, 0.8462], ["Al", 0.989, 0.992, 0.367], ["O", 0.8664, 0.9222, 0.6933], ["O", 0.7712, 0.3783, 0.8136], ["O", 0.0362, 0.3282, 0.8181], ["O", 0.3665, 0.4918, 0.7488], ["O", 0.0093, 0.6263, 0.7563], ["O", 0.4333, 0.5547, 0.3202], ["Ga", 0.6991, 0.9685, 0.5204], ["O", 0.3048, 0.198, 0.607], ["Ga", 0.7962, 0.7262, 0.3076], ["O", 0.3999, 0.8313, 0.6308], ["O", 0.944, 0.7117, 0.3064], ["Al", 0.5947, 0.9199, 0.7591], ["O", 0.2522, 0.7998, 0.8296], ["O", 0.5858, 0.2446, 0.7345], ["O", 0.3421, 0.0621, 0.7716], ["Al", 0.3663, 0.9325, 0.793], ["Al", 0.7764, 0.2505, 0.623], ["Al", 0.0944, 0.3325, 0.5184], ["Ga", 0.6181, 0.3396, 0.4729], ["O", 0.8474, 0.1043, 0.8673], ["O", 0.0793, 0.1556, 0.6586], ["O", 0.2274, 0.2862, 0.2815], ["O", 0.3044, 0.7347, 0.4869], ["O", 0.0758, 0.5729, 0.657], ["O", 0.2119, 0.1147, 0.5205], ["O", 0.3984, 0.0226, 0.5548], ["O", 0.9539, 0.101, 0.3284], ["O", 0.2887, 0.6328, 0.9119], ["O", 0.1032, 0.1588, 0.8866], ["O", 0.713, 0.8986, 0.7869], ["Al", 0.475, 0.0841, 0.4069], ["Al", 0.475, 0.7806, 0.6768], ["Ga", 0.5645, 0.679, 0.486], ["O", 0.3431, 0.6557, 0.3907], ["O", 0.8041, 0.0354, 0.6146], ["O", 0.4976, 0.674, 0.8419], ["O", 0.0328, 0.6127, 0.507], ["O", 0.4978, 0.5132, 0.9053], ["Al", 0.87, 0.1802, 0.3226], ["O", 0.934, 0.0044, 0.8104], ["Ga", 0.196, 0.3956, 0.7843], ["O", 0.0066, 0.4057, 0.5352], ["Ga", 0.832, 0.6299, 0.471], ["O", 0.7212, 0.1216, 0.2945], ["O", 0.1471, 0.3968, 0.7099], ["Ga", 0.7598, 0.3707, 0.7369], ["O", 0.8752, 0.5542, 0.5915], ["O", 0.2492, 0.5828, 0.5711], ["Al", 0.7383, 0.4787, 0.3714], ["Ga", 0.4884, 0.9878, 0.6032], ["O", 0.0327, 0.9527, 0.6011], ["O", 0.5635, 0.227, 0.2476], ["Ga", 0.3734, 0.1579, 0.5507], ["Ga", 0.1408, 0.132, 0.5856], ["Ga", 0.419, 0.377, 0.8603], ["O", 0.6296, 0.9362, 0.6931], ["O", 0.4584, 0.5492, 0.4436], ["O", 0.137, 0.9938, 0.7026], ["O", 0.694, 0.0091, 0.3858], ["O", 0.5148, 0.6216, 0.5525], ["O", 0.5072, 0.8376, 0.3171], ["Al", 0.8981, 0.6675, 0.739], ["O", 0.0425, 0.5673, 0.3493], ["O", 0.145, 0.1314, 0.362], ["O", 0.2305, 0.5887, 0.7937], ["Ga", 0.0197, 0.1711, 0.8275], ["Ga", 0.4251, 0.235, 0.2675], ["Ga", 0.2898, 0.4787, 0.4154], ["Al", 0.5952, 0.573, 0.4058], ["O", 0.6056, 0.7231, 0.3823], ["Ga", 0.0273, 0.7021, 0.3689], ["O", 0.9245, 0.28, 0.6445], ["O", 0.7793, 0.4672, 0.4958], ["Al", 0.1086, 0.2476, 0.3265], ["O", 0.0473, 0.8823, 0.3898], ["Al", 0.7893, 0.947, 0.8487], ["Ga", 0.3793, 0.5649, 0.8919], ["Al", 0.8959, 0.461, 0.5378], ["O", 0.6914, 0.6736, 0.2541], ["Ga", 0.1915, 0.6413, 0.864], ["O", 0.912, 0.3726, 0.7436], ["Al", 0.0881, 0.7679, 0.5289], ["Ga", 0.1713, 0.7008, 0.769], ["O", 0.4892, 0.4077, 0.2439], ["Ga", 0.5536, 0.5477, 0.285], ["O", 0.464, 0.7705, 0.7449], ["Ga", 0.7064, 0.4243, 0.6106], ["O", 0.7645, 0.3617, 0.6652], ["O", 0.7765, 0.7915, 0.6031], ["O", 0.61, 0.5016, 0.6258], ["O", 0.3325, 0.0862, 0.4152], ["O", 0.2069, 0.8876, 0.4931], ["Ga", 0.2465, 0.2531, 0.4821], ["O", 0.0033, 0.3142, 0.2982], ["Ga", 0.5419, 0.1774, 0.671], ["O", 0.763, 0.3238, 0.5684], ["H", 0.9463, 0.6558, 0.281], ["H", 0.2242, 0.1471, 0.2442], ["H", 0.557, 0.4213, 0.2205], ["H", 0.2663, 0.3711, 0.2692], ["H", 0.1957, 0.1787, 0.8863], ["H", 0.3632, 0.1864, 0.9069], ["H", 0.8239, 0.1388, 0.8954], ["H", 0.0786, 0.1738, 0.92]]}, "definitions": "The barrier for holes is the channel's valence edge less the insulator's, and that for electrons is the insulator's conduction edge less the channel's. By our own rule, the glass's valence edge passes over one filled level for every 20 anions, which in oxides usually puts it 0.2 to 0.7 eV under the highest, and with nitrogen can put it further. Its conduction edge passes over up to as many empty levels that are spread over fewer than ten atoms.", "run_times": ["r²SCAN and HSE06 on the channel in our DFT code, 2 runs (3 to 12 atoms): 17 to 235 s each on 16 vCPUs (AMD EPYC, Intel Xeon).", "melt, quench and vibrations of the glass with PET-MAD, 6 runs (125 atoms): 1,431 to 3,516 s each on 4 vCPUs (AMD EPYC, Intel Xeon).", "r²SCAN relaxation of the glass in our DFT code, 6 runs (125 atoms): 185 to 654 s each on 16 vCPUs (AMD EPYC, Intel Xeon).", "levels of the glass in our DFT code, once with HSE06 and twice with dielectric-dependent PBE0, 6 runs (125 atoms): 289 to 630 s each on 16 vCPUs (AMD EPYC, Intel Xeon).", "melt and quench of the film with PET-MAD, 16 runs (182 atoms): 1,512 to 4,133 s each on 4 vCPUs (AMD EPYC, Intel Xeon).", "relaxation of the sheet on the film with PET-MAD and D3, 16 runs (218 atoms): 268 to 1,009 s each on 4 vCPUs (AMD EPYC, Intel Xeon).", "r²SCAN+rVV10 relaxation of the stack in our DFT code, 16 runs (218 atoms): 98 to 189 s each on 16 vCPUs (AMD EPYC, Intel Xeon)."]}